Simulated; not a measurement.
{"formula": "Cs3Ag2PbF9", "space_group": "P-3m1", "property": "electric field gradients and quadrupole couplings", "method": {"name": "r²SCAN", "program": "dft", "known_error": "In our tests on 74 crystals, none a known magnet or with a U, 83 quadrupole couplings lay typically 10% from the measured ones, but small ones can be far off, and in four salts with nearly degenerate d orbitals Fe's Mössbauer splittings were mostly 1.6 to 3 times too large."}, "notes": ["The gradients are for atoms at rest. Vzz is the tensor's principal value of largest size. A coupling is the size of eQVzz/h, for the isotope's tabulated quadrupole moment Q (Stone, IAEA, INDC(NDS)-0833, 2021). A site's number counts its element's sites in the structure's order.", "Spin–orbit coupling is left out, which can move the gradients at and beside Pb. In our tests it moved some heavy elements' by next to nothing, and Bi's in Bi₂Se₃ by over half.", "We haven't compared a gradient at Pb with measurement, so the known error doesn't cover it.", "The gradients are those of the magnetic state, whose order, uneven filling of the orbitals or slight distortion can give a site a gradient or an asymmetry that the structure's symmetry forbids. Where it makes a site's atoms differ, the largest is given. An NQR line leaves out the hyperfine field of that order, which would split it.", "The remaining notes are on the crystal's structure and ground state.", "Without a U, r²SCAN can turn an insulating oxide or halide with moments into a metal.", "r²SCAN can give a metal moments that are too large, or that the real one lacks, and can choose the wrong order."], "caution": "Some of these results are doubtful; see the notes after them.", "values": {"sites": {"Cs1": {"Vzz_1e21_V_per_m2": 3.27, "asymmetry": 0.0, "Vzz_axis": "along c", "isotope": "133Cs", "quadrupole_coupling_size_MHz": 0.271, "highest_NQR_line_MHz": 0.058}, "Cs2": {"Vzz_1e21_V_per_m2": -1.2, "asymmetry": 0.0, "Vzz_axis": "along c", "isotope": "133Cs", "quadrupole_coupling_size_MHz": 0.099, "highest_NQR_line_MHz": 0.021}, "Ag": {"Vzz_1e21_V_per_m2": -0.24, "asymmetry": 0.0}, "Pb": {"Vzz_1e21_V_per_m2": -0.95, "asymmetry": 0.0}, "F1": {"Vzz_1e21_V_per_m2": 12.5, "asymmetry": 0.01}, "F2": {"Vzz_1e21_V_per_m2": 11.4, "asymmetry": 0.0}}}, "structure": {"cell": {"a": 6.411, "c": 7.92}, "sites": [["Cs", "1a", 0, 0, 0], ["Cs", "2d", "1/3", "2/3", 0.3144], ["Ag", "2d", "1/3", "2/3", 0.839], ["Pb", "1b", 0, 0, 0.5], ["F", "3e", 0.5, 0, 0], ["F", "6i", 0.1681, 0.8319, 0.6675]], "relaxed_in": "r²SCAN", "starting_structure": "a calculated one from the Alexandria database"}, "ground_state": {"method": "r²SCAN", "program": "dft", "energy_above_hull_meV_per_atom": 16, "magnetic_order": "antiferromagnetic"}, "notes_on_the_results": {"notes": ["At Ag, Pb, F1 and F2, a coarser mesh of k-points may change the gradient by up to a quarter, or by 0.04 × 10²¹ V/m² where it is small."]}, "run_times": {"this_property": ["r²SCAN single point with electric field gradients, 2 runs (30 atoms, spin-polarised): 25 s (144 k-points) and 36 s (243 k-points) on 16 vCPUs (Intel Xeon)."]}}